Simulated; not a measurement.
{"material": "amorphous Ta₆₄Y₃₁Ti₅ oxide", "family": "amorphous high-κ oxides", "design": {"base": "Ta", "second": "Y", "second_percent": 31, "third": "Ti", "third_percent": 5, "fourth": null, "fourth_percent": 0, "nitrogen": 0}, "nominal_atomic_percent": {"O": 68.4, "Ta": 20.22, "Ti": 1.58, "Y": 9.79}, "method": "One cell of this glass, which learned potentials quenched from the melt and DFT then relaxed. One cell's values scatter about the glass's. Springs kept the hot anions from pairing. So fast a quench leaves more disorder than a real glass has, and the composition may really crystallise or unmix. VASP then calculated the cells in r²SCAN+rVV10 at one k-point, without spin. A learned potential proposes how the ions follow a strain or a field, and directions in which it slides are pinned. That can leave one cell's modulus a fifth too high. The moduli are Voigt's averages, an upper bound. Neighbours are counted within 1.32 times the cation's usual distance to its three nearest anions, and their means are over the cations. The mean bond length averages each kind of bond's median. The formation energy is from the elements' crystals and molecules, with no correction. The electrons' responses are plain r²SCAN's. The spectrum is of independent electrons on a finer mesh, with the empty bands raised by HSE06's shift. Tauc's line is fitted where α is 30,000 to 200,000 per cm, and no gap is given where it ends well below the cells' lowest transitions. The index is at 633 nm, from ε∞ in a finite field, with that spectrum's dispersion.", "check_against_measurements": {"summary": "Against measurements on dense films and bulk glasses of oxides and oxynitrides, this method's mean error, and its root-mean-square error in a change, were: density 1% low and 5% (45 cases); Young's modulus 18% low and 21% (29 cases); index 1% high and 3% (34 cases); dielectric constant κ 3% low and 37% (76 cases); Tauc gap 13% low and 23% (31 cases, and 1 with no value). Over amorphous materials of all sorts, they were 1% high and 2% for 50 bond lengths, and 1% high and 13% for 53 coordination numbers. No formation energy or thermal conductivity was compared.", "properties": {"density": {"bar": "met", "least_change_taken_as_resolved": "12%"}, "Young's modulus": {"bar": "missed, with an error in a change of 21% (23% among films), against a bar of 11% and 64% for predicting no change", "least_change_taken_as_resolved": "26%"}, "refractive index": {"bar": "missed, with an error in a change of 4.1% among films, against a bar of 3.5% and 19% for predicting no change", "least_change_taken_as_resolved": "7%"}, "dielectric constant κ": {"bar": "missed, with an error in a change of 37% (45% among films), against a bar of 15% and 90% for predicting no change", "least_change_taken_as_resolved": "57%"}, "Tauc gap": {"bar": "missed, with an error in a change of 23%, against a bar of 9% and 39% for predicting no change", "least_change_taken_as_resolved": "26%"}, "mean bond length": {"bar": "missed, with an error in a change of 2.7% among films, against a bar of 2% and 22% for predicting no change", "least_change_taken_as_resolved": "4%"}, "mean coordination number": {"bar": "missed, with an error in a change of 13% (15% among films), against a bar of 10% and 69% for predicting no change", "least_change_taken_as_resolved": "17%"}}}, "atoms_in_the_cell": {"O": 70, "Ta": 21, "Ti": 2, "Y": 9}, "density_g_per_cm3": 6.682, "youngs_modulus_gpa": 77.55, "mean_coordination": 5.844, "mean_bond_length_angstrom": 2.067, "formation_energy_ev_per_atom": -3.257, "static_dielectric_constant": 15.465, "refractive_index": 2.02, "tauc_gap_ev": 4.918, "bulk_modulus_gpa": 66.347, "shear_modulus_gpa": 29.708, "electronic_dielectric_constant": 3.935, "hse06_gap_between_levels_at_gamma_ev": 4.772, "failures": [], "structure_from_the_learned_potential": {"cubic_cell_side_angstrom": 11.338, "positions_angstrom": {"O": [[0.915, 1.928, 0.819], [7.464, 9.028, 2.592], [10.156, 9.196, 1.377], [2.084, 3.399, 3.467], [1.364, 9.667, 3.808], [0.138, 4.927, 5.135], [9.216, 1.875, 6.429], [7.539, 3.353, 1.751], [8.964, 5.641, 9.731], [5.562, 7.124, 2.244], [1.23, 9.569, 0.723], [5.525, 9.009, 4.362], [5.175, 9.925, 1.489], [9.788, 5.289, 1.124], [9.345, 10.369, 7.564], [5.305, 1.086, 9.715], [5.863, 6.247, 9.676], [11.246, 0.143, 10.395], [3.325, 8.849, 9.164], [6.829, 10.815, 7.241], [7.685, 8.278, 8.718], [2.793, 6.075, 8.638], [10.643, 0.846, 4.16], [11.148, 7.398, 11.177], [10.358, 7.355, 6.693], [10.682, 7.295, 3.718], [9.279, 9.568, 10.341], [9.011, 3.82, 4.386], [8.018, 8.105, 5.026], [10.401, 9.933, 5.105], [0.674, 9.212, 9.102], [5.951, 1.258, 0.968], [9.699, 2.591, 10.414], [3.55, 3.379, 8.57], [7.274, 0.109, 3.95], [3.944, 7.299, 11.183], [5.6, 3.427, 10.944], [7.435, 10.666, 0.405], [3.479, 3.034, 5.453], [1.745, 4.296, 7.172], [3.522, 11.157, 11.331], [10.626, 3.323, 2.531], [5.234, 2.686, 3.491], [10.033, 4.153, 7.34], [5.567, 6.433, 4.893], [2.009, 8.309, 6.722], [2.599, 6.054, 5.259], [1.581, 0.762, 2.995], [1.946, 6.062, 1.73], [4.867, 1.493, 7.302], [8.068, 0.724, 9.467], [0.363, 5.679, 9.086], [4.372, 4.78, 1.732], [4.378, 0.148, 3.391], [3.572, 2.248, 1.7], [7.777, 7.529, 0.131], [3.005, 0.078, 8.522], [1.109, 2.49, 9.075], [4.909, 7.447, 7.474], [0.683, 2.455, 5.742], [4.046, 9.967, 6.773], [6.752, 3.468, 8.318], [1.072, 10.951, 6.715], [3.052, 8.221, 2.476], [9.778, 0.782, 1.479], [5.821, 10.076, 9.578], [7.945, 5.956, 3.11], [2.958, 4.483, 10.758], [2.65, 0.703, 5.16], [0.461, 4.154, 10.943]], "Ta": [[11.206, 9.626, 10.754], [5.955, 10.406, 3.226], [0.889, 11.139, 4.792], [3.825, 6.739, 1.553], [2.133, 9.767, 7.947], [5.012, 11.103, 7.93], [1.873, 4.363, 9.301], [4.201, 7.167, 9.131], [8.049, 10.239, 8.783], [10.337, 3.36, 5.736], [6.679, 7.265, 3.778], [10.566, 5.697, 10.722], [8.859, 4.408, 2.576], [5.247, 2.889, 9.183], [11.136, 1.555, 2.408], [1.967, 4.318, 5.238], [8.363, 9.115, 0.916], [5.278, 3.09, 1.61], [3.446, 1.938, 3.823], [9.875, 8.132, 5.13], [5.313, 11.053, 11.219]], "Ti": [[0.08, 1.985, 10.514], [7.528, 6.861, 9.76]], "Y": [[2.867, 10.403, 1.943], [8.73, 2.728, 8.4], [8.664, 11.3, 5.648], [3.98, 7.893, 5.639], [0.723, 7.873, 2.164], [8.124, 1.459, 0.283], [2.02, 3.934, 1.287], [0.893, 6.45, 7.081], [2.464, 1.809, 7.184]]}}, "structure_relaxed_by_dft": {"cubic_cell_side_angstrom": 11.306, "positions_angstrom": {"O": [[0.942, 1.922, 0.799], [7.419, 8.969, 2.565], [10.114, 9.1, 1.396], [2.079, 3.376, 3.448], [1.354, 9.677, 3.824], [0.125, 4.861, 5.053], [9.213, 1.862, 6.507], [7.498, 3.365, 1.694], [8.894, 5.47, 9.677], [5.539, 7.082, 2.292], [1.214, 9.513, 0.739], [5.501, 8.988, 4.361], [5.131, 9.864, 1.471], [9.751, 5.316, 1.116], [9.275, 10.188, 7.478], [5.375, 1.055, 9.675], [5.805, 6.163, 9.675], [11.218, 0.101, 10.362], [3.306, 8.845, 9.161], [6.797, 10.797, 7.216], [7.642, 8.195, 8.731], [2.734, 6.101, 8.592], [10.591, 0.966, 4.162], [11.086, 7.384, 11.052], [10.305, 7.403, 6.785], [10.686, 7.329, 3.857], [9.245, 9.519, 10.318], [8.966, 3.692, 4.324], [7.997, 8.148, 5.045], [10.379, 10.014, 5.093], [0.671, 9.166, 9.048], [5.939, 1.227, 0.984], [9.696, 2.585, 10.402], [3.524, 3.384, 8.567], [7.27, 0.106, 3.913], [3.97, 7.34, 11.173], [5.548, 3.368, 10.89], [7.393, 10.602, 0.382], [3.486, 3.048, 5.437], [1.73, 4.293, 7.136], [3.501, 11.174, 11.302], [10.623, 3.363, 2.471], [5.252, 2.673, 3.474], [10.009, 4.2, 7.219], [5.591, 6.414, 4.952], [1.987, 8.297, 6.675], [2.59, 6.056, 5.197], [1.558, 0.781, 2.994], [1.929, 6.063, 1.733], [4.875, 1.537, 7.328], [8.116, 0.684, 9.404], [0.314, 5.644, 9.016], [4.363, 4.773, 1.728], [4.369, 0.144, 3.365], [3.576, 2.24, 1.695], [7.77, 7.428, 0.117], [3.017, 0.096, 8.516], [1.092, 2.489, 9.036], [4.918, 7.456, 7.496], [0.719, 2.405, 5.732], [4.011, 9.943, 6.768], [6.753, 3.522, 8.29], [1.081, 10.974, 6.722], [3.045, 8.212, 2.515], [9.75, 0.764, 1.463], [5.794, 10.014, 9.528], [7.951, 5.937, 3.167], [2.957, 4.554, 10.723], [2.681, 0.704, 5.144], [0.467, 4.166, 10.909]], "Ta": [[11.18, 9.521, 10.711], [5.947, 10.364, 3.195], [0.876, 11.174, 4.789], [3.811, 6.732, 1.565], [2.136, 9.751, 7.905], [4.995, 11.074, 7.939], [1.856, 4.375, 9.271], [4.168, 7.152, 9.132], [8.011, 10.159, 8.751], [10.318, 3.29, 5.667], [6.683, 7.252, 3.812], [10.513, 5.658, 10.662], [8.827, 4.395, 2.55], [5.243, 2.86, 9.087], [11.103, 1.581, 2.378], [1.975, 4.309, 5.201], [8.331, 9.036, 0.887], [5.289, 3.086, 1.579], [3.473, 1.936, 3.806], [9.849, 8.207, 5.224], [5.295, 11.012, 11.19]], "Ti": [[0.096, 1.919, 10.47], [7.479, 6.744, 9.725]], "Y": [[2.842, 10.386, 1.933], [8.757, 2.877, 8.407], [8.594, 0.007, 5.657], [3.979, 7.862, 5.639], [0.723, 7.861, 2.249], [8.109, 1.425, 0.236], [2.033, 3.931, 1.275], [0.859, 6.437, 7.031], [2.461, 1.822, 7.164]]}}, "run_times": ["melt and quench on the learned potential PET-MAD-S 1.6, 6 runs (98 to 102 atoms): 4,743 to 9,169 s each on 4 vCPUs (AMD EPYC, Intel Xeon).", "r²SCAN+rVV10 relaxation in VASP, 6 runs (98 to 102 atoms): 341 to 1,419 s each on 16 vCPUs (AMD EPYC, Intel Xeon).", "r²SCAN response to a field in VASP, 4 runs (98 to 102 atoms): 1,081 to 5,008 s each on 16 vCPUs (AMD EPYC, Intel Xeon).", "r²SCAN response to a field in VASP (again, by damped steps, as the Born charges had missed their sum rule), 2 runs (101 to 102 atoms): 3,210 to 3,548 s each on 16 vCPUs (AMD EPYC, Intel Xeon).", "r²SCAN+rVV10 force constants in VASP, 4 runs (98 to 102 atoms): 648 to 1,280 s each on 16 vCPUs (AMD EPYC, Intel Xeon).", "r²SCAN+rVV10 elastic constants in VASP, 6 runs (98 to 102 atoms): 966 to 1,428 s each on 16 vCPUs (AMD EPYC, Intel Xeon).", "HSE06 levels in VASP, 4 runs (98 to 102 atoms): 157 to 485 s each on 16 vCPUs (AMD EPYC, Intel Xeon).", "r²SCAN optical spectrum in VASP, 4 runs (98 to 102 atoms): 543 to 829 s each on 16 vCPUs (Intel Xeon)."]}